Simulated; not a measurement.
{"formula": "BaPdO3", "space_group": "P6_3mc", "property": "dielectric response", "method": {"name": "r²SCAN perturbation theory, at 0 K", "program": "dft", "known_error": "In our tests against measurements, in r²SCAN, electronic permittivities over 5, in transition metals' compounds, were typically 16% too high (12 crystals), and static ones under 20 in those compounds were 13% off (10, mostly measured at room temperature)."}, "notes": ["The indices and the reflectance, at normal incidence, hold well below the gap and above the vibrations, and the polarisability is by Clausius and Mossotti's relation. A single permittivity is a mean over directions, and the single index and the reflectance follow from the mean electronic permittivity. The principal indices are listed lowest first, and the birefringence is their spread.", "Tensors have x along a and y in the plane of a and b, and a Born tensor is that of the atom at its site's listed position, with a row for each direction of the field.", "The listed frequencies are harmonic, at Γ and transverse, with each degenerate set given once. Stability away from Γ wasn't calculated.", "The static permittivity is for a cell that keeps its shape, so it leaves out any part from a piezoelectric strain.", "The remaining notes are on the crystal's structure and ground state.", "In our tests on compounds of Rh, Ir, Pd, Pt or Au with oxygen or a halogen, the gap in r²SCAN was typically 30 to 50% narrower than HSE06's, which may itself be too wide."], "caution": "Some of these results are doubtful; see the notes after them.", "structure": {"cell": {"a": 5.72, "c": 5.326}, "sites": [["Ba", "2b", "1/3", "2/3", 0], ["Pd", "2a", 0, 0, 0.1528], ["O", "6c", 0.1525, 0.8475, 0.401]], "relaxed_in": "r²SCAN", "starting_structure": "a calculated one from the Open Quantum Materials Database"}, "values": {"static_permittivity": 15.0, "electronic_permittivity": 5.3, "ionic_permittivity": 9.7, "refractive_index": 2.3, "principal_refractive_indices": [2.053, 2.053, 2.731], "birefringence": 0.677, "reflectance_below_the_gap": 0.155, "electronic_polarisability_Å3_per_formula_unit": 10.6, "static_permittivity_tensor": [[12.2, 0, 0], [0, 12.2, 0], [0, 0, 20.5]], "electronic_permittivity_tensor": [[4.21, 0, 0], [0, 4.21, 0], [0, 0, 7.46]], "born_charges_e": [{"site": "Ba", "mean": 2.96, "tensor": [[3.19, 0, 0], [0, 3.19, 0], [0, 0, 2.49]]}, {"site": "Pd", "mean": 2.81, "tensor": [[1.44, 0, 0], [0, 1.44, 0], [0, 0, 5.55]]}, {"site": "O", "mean": -1.92, "tensor": [[-1.79, 0.43, 0.19], [0.43, -1.29, -0.11], [0.14, -0.08, -2.68]]}], "infrared_active_frequencies_cm-1": [74, 116, 381, 458, 459, 560, 605], "permittivity_that_each_adds": [2.68, 4.65, 0.13, 1.67, 0.01, 0.56, 0.01], "other_optical_frequencies_cm-1": [89, 105, 107, 209, 283, 295, 399, 421, 490, 522, 600], "highest_polar_longitudinal_frequency_cm-1": 618}, "ground_state": {"method": "r²SCAN", "program": "dft", "energy_above_hull_meV_per_atom": 16, "magnetic_order": "none"}, "notes_on_the_results": {"notes": ["The k-mesh may be coarse for the vibrations. It wasn't refined further, since a small error in their forces would change the static permittivity by under 4%.", "Of the 9.70 that the ions add to the mean permittivity, 4.65 comes from the vibration at 116 cm⁻¹ (kinetic energy 53% Ba, 33% Pd and 15% O), 2.68 from that at 74 cm⁻¹ (53% Ba, 34% Pd and 13% O) and 1.67 from that at 458 cm⁻¹ (70% O and 30% Pd). The polar vibrations' mean frequency, weighted by what each adds and taken over inverse squares, is 107 cm⁻¹.", "The lowest optical vibration's kinetic energy is 53% Ba, 34% Pd and 13% O, and the highest one's 100% O.", "The remaining notes are on the crystal's structure and ground state.", "The crystal lies 16 meV per atom above another structure of this formula, one built by analogy with a form of BaMnO₃, in space group P6_3cm."]}, "run_times": {"this_property": ["r²SCAN DFPT Γ-point phonons, permittivity and Born charges with their ground state (10 atoms, 5×5×5 k-mesh, further k-points of its own for the field's response): 28 s on 16 vCPUs (Intel Xeon)."]}}